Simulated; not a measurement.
{"formula": "KNaS2O7", "space_group": "P-1", "property": "orbital make-up of the electronic states", "method": {"name": "r²SCAN, with Löwdin's projections of the states", "program": "our DFT code", "known_error": "In our tests on 61 crystals, our DFT code and VASP agreed within 0.05 eV on a centre and 1 point on a share nine times in ten, but another choice of orbitals often changes a share by 10 to 60% of itself, and typically moves a centre by 0.1 eV, or by 0.3 for an early metal's d and 0.7 for a metal's p."}, "notes": ["Our DFT code projects the states on free atoms' orbitals, made orthogonal by Löwdin's method, and our own script averages over energy, so counts and shares are approximate.", "A shell's centre is the mean energy of the middle 80% of its filled states, over all its element's atoms, and its marks are the means around their 10% and 90% points. Its count includes its share of the bonds, so a formally empty shell has one too.", "Energies are from the valence-band top, and states are counted down to −12 eV, or −17 for K 3p. A shell may have gaps between its marks, so its centre is a mean and needn't be a level. Weight in a distant band can pull a mark far out, and the centre too.", "The shares of the highest filled and the lowest empty state are means over any states that are degenerate with them. Those within 0.3 eV can differ, since a flatter band nearby can outweigh that state.", "The remaining notes are on the crystal's structure and ground state.", "The gap in r²SCAN is typically 20 to 30% too narrow, by our tests."], "caution": "Some of these results are doubtful; see the notes after them.", "values": {"filled_shells": {"K 3p": {"electrons_per_atom": 6.0, "centre_eV": -10.56, "lower_mark_eV": -10.7, "upper_mark_eV": -10.5}, "S 3p": {"electrons_per_atom": 1.3, "centre_eV": -6.1, "lower_mark_eV": -10.6, "upper_mark_eV": -3.4}, "O 2p": {"electrons_per_atom": 4.9, "centre_eV": -2.69, "lower_mark_eV": -6.6, "upper_mark_eV": -0.3}}, "shares_within_0.3_eV_of_the_valence_band_top_percent": {"O 2p": 99, "the rest": 1}, "shares_within_0.3_eV_of_the_conduction_band_bottom_percent": {"O 2p": 13, "S 3p": 2, "the rest": 85}, "shares_of_the_highest_filled_state_percent": {"O 2p": 99, "the rest": 1}, "shares_of_the_lowest_empty_state_percent": {"O 2p": 10, "S 3p": 2, "the rest": 88}}, "structure": {"cell": {"a": 5.887, "b": 7.161, "c": 7.41, "alpha": 100.98, "beta": 90.63, "gamma": 95.45}, "sites": [["K", "2i", 0.2179, 0.2778, 0.4333], ["Na", "2i", 0.1952, 0.1516, 0.9003], ["S", "2i", 0.2808, 0.671, 0.9039], ["S", "2i", 0.2982, 0.7787, 0.3067], ["O", "2i", 0.1087, 0.8953, 0.3085], ["O", "2i", 0.1073, 0.8019, 0.8943], ["O", "2i", 0.2266, 0.4815, 0.7964], ["O", "2i", 0.2804, 0.6544, 0.4394], ["O", "2i", 0.2682, 0.6217, 0.1126], ["O", "2i", 0.4804, 0.1154, 0.6952], ["O", "2i", 0.4898, 0.2436, 0.1134]], "relaxed_in": "r²SCAN", "starting_structure": "a calculated one from the Materials Project"}, "ground_state": {"method": "r²SCAN", "program": "our DFT code", "energy_above_hull_meV_per_atom": 0, "magnetic_order": "none"}, "notes_on_the_results": {"notes": ["What a shell has below the lowest energy that is counted, as in the 2s bands of N, O and F, is left out, so its count can be short. That limit may run through a band here, so the marks and centres of S 3p may depend on it.", "The highest energy at which K 3p holds most of the states is −10.38 eV, and the next band begins 2.10 eV above that.", "The rest of the states lies in shells that aren't named, such as most elements' outer s, or in no orbital, as between the atoms. At the conduction-band bottom it is so large that the named shells are a poor description. Most metals' empty p shells aren't projected on, so their neighbours' counts and shares take in part of that weight."]}, "run_times": {"this_property": ["Our DFT code, r²SCAN single point with density of states (22 atoms, 80 k-points, 640-point k-mesh for the density of states): 52 s on 16 vCPUs (AMD EPYC)."]}}